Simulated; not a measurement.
{"formula": "TiCrGaC", "space_group": "P-6m2", "property": "plasma frequency and Fermi velocity", "method": {"name": "r²SCAN", "program": "The DFT code and BoltzTraP2 26.3.1", "known_error": "In our tests on 28 metals, its plasma frequencies missed the measured ones by 13% in the median and were mostly too high, most of all in the magnets Fe and FeSn, at 1.7 and 2.6 times the measured."}, "notes": ["BoltzTraP2 interpolated the bands from 364 irreducible k-points. The sums over the Fermi surface are at 300 K, without spin–orbit coupling. The plasma frequency is Drude's, unscreened. All electrons are taken to have one mean free path λ, which isn't calculated. Correlations that make electrons heavier are left out.", "These are the figures of the magnetic order that is given, and can change much with that order.", "The remaining notes are on the crystal's structure and ground state.", "r²SCAN puts the magnetic metals Cr, Fe and Co too low in energy beside many of their compounds, so one that has been made can seem unstable, most of all where that element is among its competing phases.", "r²SCAN can give a metal moments that are too large, or that the real one lacks, and can choose the wrong order."], "caution": "The crystal's structure or ground state is in some doubt; see the notes after the results.", "values": {"plasma_frequency_eV": 3.0, "rms_fermi_velocity_1e5_m_per_s": 4.01, "resistivity_times_mean_free_path_1e-16_ohm_m2": 23.6, "lowest_plasma_frequency_eV": 1.67, "highest_plasma_frequency_eV": 3.47, "resistivity_times_mean_free_path_along_best_axis_1e-16_ohm_m2": 17.5, "resistivity_times_mean_free_path_along_worst_axis_1e-16_ohm_m2": 78.9, "spin_polarisation_of_current_percent": -53}, "structure": {"cell": {"a": 3.008, "c": 12.914}, "sites": [["Ti", "2g", 0, 0, 0.3303], ["Cr", "2h", "1/3", "2/3", 0.1617], ["Ga", "1a", 0, 0, 0], ["Ga", "1d", "1/3", "2/3", 0.5], ["C", "2i", "2/3", "1/3", 0.2378]], "relaxed_in": "r²SCAN", "starting_structure": "a calculated one from the Open Quantum Materials Database"}, "ground_state": {"method": "r²SCAN", "program": "dft", "energy_above_hull_meV_per_atom": 73, "magnetic_order": "ferromagnetic", "kind_of_order_is_decided_in_this_method": false}, "notes_on_the_results": {"notes": ["The plasma frequency is 3.47 eV in the ab plane and 1.67 along c, with a root mean square of 3.00.", "The resistivity times λ is 17.5 × 10⁻¹⁶ Ω m² in the ab plane and 78.9 along c, with a harmonic mean of 23.6.", "The mean plasma frequency is 1.45 eV for the majority spin and 2.62 eV for the minority spin, which add in squares. In these sums the two spins have 0.13 and 0.14 states per eV and atom, with root-mean-square velocities of 2.78 and 4.89 × 10⁵ m/s. With one relaxation time, the current's spin polarisation is 53%, in favour of the minority spin.", "The remaining notes are on the crystal's structure and ground state.", "The magnetic order is undecided, since the lowest states are too close to rank with confidence."]}, "run_times": {"this_property": ["r²SCAN single point with band energies, 5 runs (8 atoms, 1,024 k-points, spin-polarised): from 8 s (bands at 81 k-points) to 23 s (bands at 320 k-points) on 16 vCPUs, summing to 68 s.", "BoltzTraP2, band interpolation and Boltzmann transport, 3 runs (8 atoms): from 8 s (11 bands, 81 irreducible k-points) to 10 s (12 bands, 364 irreducible k-points) on 4 vCPUs (Intel Xeon), summing to 26 s.", "Together these used 20 vCPU-minutes."]}}